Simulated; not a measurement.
{"formula": "NbW2MoB4", "space_group": "Amm2", "property": "plasma frequency and Fermi velocity", "method": {"name": "r²SCAN", "program": "The DFT code and BoltzTraP2 26.3.1", "known_error": "In our tests on 28 metals, its plasma frequencies missed the measured ones by 13% in the median and were mostly too high, most of all in the magnets Fe and FeSn, at 1.7 and 2.6 times the measured."}, "notes": ["BoltzTraP2 interpolated the bands from 392 irreducible k-points. The sums over the Fermi surface are at 300 K, without spin–orbit coupling. The plasma frequency is Drude's, unscreened. All electrons are taken to have one mean free path λ, which isn't calculated. Correlations that make electrons heavier are left out."], "structure": {"cell": {"a": 6.202, "b": 3.19, "c": 8.546}, "sites": [["Nb", "2a", 0, 0, 0], ["W", "4c", 0.2538, 0, 0.2902], ["Mo", "2b", 0.5, 0, 0.001], ["B", "2a", 0, 0, 0.7072], ["B", "2b", 0.5, 0, 0.7069], ["B", "4c", 0.2518, 0, 0.5875]], "relaxed_in": "r²SCAN", "starting_structure": "a calculated one, made by putting other elements into a structure from the Materials Project or the Crystallography Open Database and relaxing it with the learned potential PET-OMat"}, "values": {"plasma_frequency_eV": 5.33, "rms_fermi_velocity_1e5_m_per_s": 5.88, "resistivity_times_mean_free_path_1e-16_ohm_m2": 11.0, "lowest_plasma_frequency_eV": 5.28, "highest_plasma_frequency_eV": 5.41, "resistivity_times_mean_free_path_along_best_axis_1e-16_ohm_m2": 10.7, "resistivity_times_mean_free_path_along_worst_axis_1e-16_ohm_m2": 11.4}, "ground_state": {"method": "r²SCAN", "program": "dft", "energy_above_hull_meV_per_atom": 6, "magnetic_order": "none"}, "notes_on_the_results": {"notes": ["The plasma frequency is 5.41 eV along b, 5.31 along c and 5.28 along a, with a root mean square of 5.33. On their own k-mesh, these sums have 0.33 states per eV and atom at the Fermi level.", "The resistivity times λ is 10.7 × 10⁻¹⁶ Ω m² along a, 11.0 along b and 11.4 along c, with a harmonic mean of 11.0."]}, "run_times": {"this_property": ["r²SCAN single point with band energies (8 atoms, 540 k-points, bands at 168 k-points): 25 s on 4 vCPUs (AMD EPYC).", "r²SCAN single point with band energies, 2 runs (8 atoms, 540 k-points): 11 s (bands at 320 k-points) and 12 s (bands at 392 k-points) on 16 vCPUs (AMD EPYC).", "BoltzTraP2, band interpolation and Boltzmann transport, 2 runs (8 atoms, 7 bands): 7 s (392 irreducible k-points) and 8 s (168 irreducible k-points) on 4 vCPUs (AMD EPYC).", "Together these used 8.8 vCPU-minutes."]}}